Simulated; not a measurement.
{"formula": "NaHF2", "space_group": "I4/mcm", "property": "band gap under pressure", "method": {"name": "r²SCAN, from cells of slightly less and more volume with the shape and atoms relaxed, at 0 K", "program": "dft", "known_error": "In our tests of r²SCAN on nine mostly stiff crystals without moments, the gap's dE/d ln V was on average 1.0 eV from the measured one and its dE/dP 7 meV per GPa, though a soft crystal's error per GPa can be many times that."}, "notes": ["The remaining notes are on the crystal's structure and ground state.", "The gap of a halide in r²SCAN is typically 25 to 35% too narrow, by our tests."], "values": {"gap_slope_with_pressure_meV_per_GPa": 130, "gap_slope_with_log_volume_eV": -5.64, "least_direct_gap_slope_with_log_volume_eV": -5.8, "hydrostatic_bulk_modulus_GPa": 43.4}, "structure": {"cell": {"a": 5.145, "c": 5.753}, "sites": [["Na", "4a", 0, 0, 0.25], ["H", "4d", 0, 0.5, 0], ["F", "8h", 0.1563, 0.6563, 0]], "relaxed_in": "r²SCAN", "starting_structure": "a calculated one from the Materials Cloud three-dimensional crystals database, as copied in the data set Massive Atomic Diversity"}, "ground_state": {"method": "r²SCAN", "program": "dft", "energy_above_hull_meV_per_atom": 18, "band_gap_eV": 8.08, "magnetic_order": "none"}, "notes_on_the_results": {"notes": ["With 2% less and more volume (steps of 0.02 in ln V), and the shape and atoms relaxed, the pressure changes by +0.91 and −0.83 GPa, which is a bulk modulus of 43.4 GPa. Each 1% of volume changes a by 0.26% and c by 0.49%.", "The r²SCAN gap changes by +114 meV when squeezed and by −111 meV when stretched, so dE/d ln V is −5.64 eV and dE/dP is 130.2 meV per GPa.", "The least direct gap changes by +118 meV when squeezed and by −114 meV when stretched, so its dE/d ln V is −5.80 eV and its dE/dP is 133.9 meV per GPa.", "The remaining notes are on the crystal's structure and ground state.", "The crystal lies 18 meV per atom above another structure of this formula, a measured one (COD 1541847) in space group R-3m."]}, "run_times": {"this_property": ["r²SCAN relaxation in a fixed cell, 5 runs (8 atoms, 8×8×8 k-mesh): from 8 s (1 step) to 13 s (3 steps) on 4 vCPUs (AMD EPYC), summing to 46 s.", "r²SCAN single point with band energies, 3 runs (8 atoms, 5×5×5 k-mesh): from 6 s (bands at 36 k-points) to 6 s (bands at 34 k-points) on 4 vCPUs (AMD EPYC), summing to 18 s.", "Together these used 4.3 vCPU-minutes."]}}